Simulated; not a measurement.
{"material": "amorphous SiO₂/largely crystalline HfO₂ with an oxide layer of 50% Mg and 50% V, at 3.6×10¹⁴ cations/cm²", "family": "thinner and thicker dipole layers between amorphous silica and largely crystalline hafnia", "design": {"dopant": "V", "codopant": "Mg", "share": 50, "cations": 4}, "added_cations_1e14_per_cm2": {"Mg": 1.81, "V": 1.81}, "method": "Learned potentials made this structure. NEP89 quenched the two films, and PET-MAD relaxed them, and then, with every mass set to 25 u, melted the middle of the stack at 5000 K, held it at 3200 K for 4.5 ps, cooled it to 1400 K in 9 ps and then to 100 K, and relaxed it. r²SCAN at 500 eV (PAW, Γ point, dipole correction) then relaxed it for up to 12 steps, towards 0.12 eV/Å. Atoms tagged 0 stayed where the potentials put them, and those tagged 2 moved as one body. The undoped stacks' and crystalline oxides' values were calculated beforehand in the DFT code, with the same PAW files. A threshold shift is the vacuum step of a blank, which is the same stack with a layer of HfO₂, less this stack's. The blank's layer has as many cations as this one. What HSE06 adds to the blank is taken from a blank with eight. No cell was tested for whether bonds still join the silica to the hafnia.", "check_against_measurements": "At this dose the method failed its check. With La, Al and Y, mean shifts from the blank were 0.165 V off, where predicting no shift gives 0.166, though the three came out in the measured order. From the stack with no layer, which wasn't the check's zero, they were 0.05 V off. The measured values were interpolated or scaled from other doses, and the other elements and quantities are unchecked at this one. Measured with Mg alone, in other stacks: −0.2 V (Ritzenthaler et al., ICICDT 2015) and −0.5 V (Sato et al., VLSI Symposium 2008), both at unknown doses. No measured shift was compared for V.", "limits": "There is no silicon channel, gate metal or fixed charge, and the layer was put at the interface by hand. The potentials have no explicit long-range electrostatics. PET-MAD's energies favour large dipoles more than r²SCAN's do, so it probably exaggerates differences between layers. The slab's free faces can set its gap. The melt's height is fixed by an assumed volume for each oxide, which the added thickness mostly repeats.", "note": "This is one small glass. Its step scatters from glass to glass by 0.6 to 1.2 V, depending on the layer, so only the mean of many is a prediction. A state's shares are as the DFT code divides it among the atoms, and another division would give other shares.", "zero_of_the_shifts": "The blank only adds HfO₂ to HfO₂, which should shift nothing, yet its vacuum step lies 0.21 ± 0.05 V from that of the stack with no layer, for an unknown cause. So the zero of these shifts is unsure by about that much, and those from the blank were mostly more negative than the measured ones. This layer's mean shift is negative from the blank and positive from the stack with no layer, so the calculation doesn't show which way it moves a threshold.", "threshold_shift_of_all_cells_V": {"mean": -0.188, "standard_error": 0.069, "cells": 125, "mean_from_the_stack_with_no_layer": 0.022}, "r2SCAN": {"vacuum_step_hafnia_less_silica_eV": -1.701, "slab_gap_eV": 2.241, "highest_filled_state_shares": {"O": 0.95, "Si": 0.04, "Hf": 0.0, "Mg": 0.01, "V": 0.0}, "lowest_empty_state_shares": {"O": 0.25, "Si": 0.02, "Hf": 0.0, "Mg": 0.0, "V": 0.73}, "threshold_shift_V": 0.29, "largest_force_left_eV_per_angstrom": 0.203, "dopants": {"Mg": {"effective_coordination_number": 4.19, "oxygen_bond_angstrom": 1.998, "share_of_its_oxygens_on_Si": 0.67, "share_of_its_oxygens_on_Hf": 0.67}, "V": {"effective_coordination_number": 3.85, "oxygen_bond_angstrom": 1.72, "share_of_its_oxygens_on_Si": 0.5, "share_of_its_oxygens_on_Hf": 0.38}}, "Si_O_Si_bridges": 43, "oxygens_on_one_Si": 10, "O_O_bonds": 0}, "structure_from_the_learned_potentials": {"cell_angstrom": [10.5, 10.5, 28.0], "elements": "O Si O Si O O Si Si O Si O Si O O O O Si O O O O Si Si O O O Si O O O O O Si O O O O Si O O O O Si O O Si Si Si O O O Si O O Si O O O O O O Si Si O O O O O Si Si Si Si O Hf O O Hf O O O Hf Hf O O O Hf O Hf O Hf O O Hf O O O O Hf O O O O O Hf Hf O O Hf Hf O O Hf Hf O Hf O O Hf O O O O O O O O Hf O Hf O Hf O O O O O O Hf O O O Hf Hf Hf Mg O Mg O V O O O O V O", "tags": "00111000011111000101011110011001010101110110101111110011011000000000001111222222211212111121222212111111212122222222212111122221112212121111211111111111111", "positions_angstrom": [[10.264, 2.8, 5.486], [2.263, 7.018, 7.03], [2.647, 4.486, 12.931], [6.462, 1.085, 12.181], [3.521, 7.039, 11.138], [3.798, 2.827, 8.275], [10.419, 5.594, 7.525], [8.931, 3.667, 5.994], [3.517, 6.931, 6.027], [4.322, 8.32, 11.73], [5.128, 1.414, 9.994], [3.811, 2.291, 9.783], [6.974, 5.61, 12.608], [4.828, 9.116, 10.39], [2.628, 7.058, 8.61], [5.298, 7.05, 7.851], [6.586, 6.3, 8.443], [6.874, 10.489, 11.038], [7.691, 7.498, 8.508], [8.664, 6.939, 10.812], [1.378, 5.684, 6.847], [10.338, 1.084, 15.971], [3.637, 0.128, 13.262], [8.218, 4.533, 10.504], [0.539, 0.207, 11.103], [4.754, 1.205, 6.333], [3.985, 2.627, 6.67], [5.33, 7.896, 12.859], [7.325, 1.131, 13.595], [5.816, 10.239, 8.304], [1.142, 0.468, 6.116], [0.671, 10.262, 15.591], [9.658, 3.0, 8.556], [2.333, 1.155, 12.951], [2.437, 2.69, 6.122], [1.154, 2.927, 11.434], [10.167, 6.987, 8.302], [7.469, 5.841, 11.131], [3.608, 3.606, 10.714], [4.936, 0.908, 12.642], [7.506, 3.908, 5.208], [1.217, 8.166, 10.512], [5.679, 10.378, 9.902], [3.308, 9.922, 7.426], [9.127, 2.299, 9.923], [5.055, 7.336, 6.263], [0.484, 9.522, 9.972], [9.035, 7.603, 9.371], [6.278, 5.976, 9.999], [6.87, 2.522, 11.534], [9.44, 9.125, 9.706], [2.23, 4.166, 11.38], [1.452, 8.335, 6.522], [1.031, 9.946, 8.522], [2.234, 6.943, 10.179], [2.652, 1.243, 10.21], [5.306, 8.948, 6.04], [1.648, 5.463, 10.61], [3.231, 9.351, 12.376], [5.923, 6.235, 5.398], [10.247, 4.506, 8.708], [1.723, 9.815, 7.1], [6.281, 4.722, 5.969], [6.855, 5.044, 7.458], [4.933, 3.802, 6.041], [8.547, 2.899, 7.377], [9.44, 5.187, 6.304], [0.447, 2.175, 7.97], [0.943, 2.064, 6.401], [4.836, 10.209, 6.998], [1.628, 1.35, 11.462], [8.322, 3.086, 11.098], [1.03, 2.097, 16.503], [0.886, 9.233, 17.409], [0.682, 6.422, 22.729], [0.676, 8.864, 22.79], [9.431, 2.476, 22.367], [2.427, 6.471, 20.77], [4.177, 6.421, 22.727], [2.428, 1.223, 20.786], [2.427, 7.717, 22.359], [4.381, 4.277, 17.138], [9.726, 1.761, 14.654], [9.428, 9.196, 20.977], [6.044, 5.501, 17.021], [5.93, 2.476, 22.368], [4.231, 0.11, 19.162], [5.804, 1.585, 18.623], [9.468, 8.405, 17.192], [2.49, 6.648, 18.642], [5.925, 6.475, 20.769], [9.325, 3.012, 17.194], [0.68, 5.058, 21.252], [2.428, 3.941, 20.97], [7.679, 8.864, 22.792], [0.679, 3.62, 22.786], [7.756, 0.123, 19.137], [9.428, 7.719, 22.36], [7.675, 5.359, 19.074], [4.223, 7.882, 18.888], [7.695, 7.911, 18.947], [2.608, 0.142, 17.283], [3.331, 3.062, 15.486], [9.464, 6.803, 18.65], [4.178, 10.31, 21.268], [0.61, 0.077, 19.012], [9.431, 6.471, 20.773], [0.512, 4.192, 17.306], [7.68, 10.312, 21.27], [5.93, 3.946, 20.973], [7.68, 1.178, 22.745], [2.429, 2.473, 22.368], [0.678, 10.31, 21.269], [9.432, 3.942, 20.968], [7.682, 5.058, 21.249], [0.682, 1.176, 22.745], [4.177, 8.862, 22.788], [9.337, 1.654, 18.762], [4.18, 1.176, 22.744], [1.153, 4.67, 15.255], [4.338, 5.33, 19.017], [9.405, 5.5, 17.099], [7.583, 2.677, 18.943], [5.93, 9.2, 20.98], [7.682, 3.62, 22.783], [5.929, 1.227, 20.786], [5.928, 7.718, 22.359], [2.531, 8.084, 17.071], [7.665, 9.386, 17.551], [5.962, 2.976, 17.087], [4.178, 5.057, 21.251], [2.428, 9.196, 20.977], [3.91, 2.639, 18.428], [9.429, 1.222, 20.787], [0.771, 7.8, 18.89], [7.677, 6.423, 22.723], [9.178, 0.52, 17.007], [2.279, 1.497, 18.745], [0.598, 5.344, 19.076], [5.954, 0.184, 17.226], [4.178, 3.619, 22.784], [7.649, 4.13, 17.385], [4.268, 9.356, 17.472], [5.976, 6.766, 18.633], [2.49, 1.129, 15.522], [0.684, 2.722, 18.927], [5.552, 6.242, 13.687], [9.082, 3.16, 12.557], [8.347, 2.517, 13.99], [4.036, 5.503, 15.104], [2.455, 5.041, 17.378], [6.012, 8.224, 17.077], [7.752, 3.603, 15.081], [2.718, 4.456, 14.666], [3.772, 10.412, 14.829]]}, "structure_after_r2SCAN": {"cell_angstrom": [10.5, 10.5, 28.0], "elements": "O Si O Si O O Si Si O Si O Si O O O O Si O O O O Si Si O O O Si O O O O O Si O O O O Si O O O O Si O O Si Si Si O O O Si O O Si O O O O O O Si Si O O O O O Si Si Si Si O Hf O O Hf O O O Hf Hf O O O Hf O Hf O Hf O O Hf O O O O Hf O O O O O Hf Hf O O Hf Hf O O Hf Hf O Hf O O Hf O O O O O O O O Hf O Hf O Hf O O O O O O Hf O O O Hf Hf Hf Mg O Mg O V O O O O V O", "tags": "00111000011111000101011110011001010101110110101111110011011000000000001111222222211212111121222212111111212122222222212111122221112212121111211111111111111", "positions_angstrom": [[10.264, 2.8, 5.486], [2.263, 7.018, 7.03], [2.86, 4.608, 12.834], [6.748, 0.807, 12.291], [3.642, 7.077, 11.09], [3.798, 2.827, 8.275], [10.419, 5.594, 7.525], [8.931, 3.667, 5.994], [3.517, 6.931, 6.027], [4.436, 8.353, 11.695], [5.38, 1.563, 9.985], [3.986, 2.329, 9.78], [7.006, 5.526, 12.559], [4.767, 9.326, 10.426], [2.628, 7.058, 8.61], [5.298, 7.05, 7.851], [6.586, 6.3, 8.443], [7.031, 10.43, 10.947], [7.691, 7.498, 8.508], [8.7, 6.764, 10.749], [1.378, 5.684, 6.847], [10.531, 1.384, 15.629], [3.858, 0.04, 13.317], [7.92, 4.389, 10.312], [0.729, 0.21, 11.116], [4.754, 1.205, 6.333], [3.985, 2.627, 6.67], [5.598, 7.978, 12.685], [7.665, 0.81, 13.63], [5.816, 10.239, 8.304], [1.142, 0.468, 6.116], [0.907, 10.569, 15.301], [9.658, 3.0, 8.556], [2.604, 1.13, 12.981], [2.437, 2.69, 6.122], [1.371, 2.898, 11.472], [10.167, 6.987, 8.302], [7.423, 5.769, 11.066], [3.763, 3.659, 10.67], [5.19, 0.704, 12.665], [7.506, 3.908, 5.208], [1.322, 8.176, 10.547], [5.758, 10.465, 9.892], [3.308, 9.922, 7.426], [9.187, 2.267, 9.922], [5.055, 7.336, 6.263], [0.557, 9.507, 9.999], [9.047, 7.569, 9.377], [6.216, 6.06, 9.999], [7.185, 2.362, 11.883], [9.509, 9.056, 9.816], [2.379, 4.183, 11.335], [1.452, 8.335, 6.522], [1.031, 9.946, 8.522], [2.318, 6.952, 10.184], [2.909, 1.217, 10.275], [5.306, 8.948, 6.04], [1.744, 5.461, 10.583], [3.347, 9.223, 12.57], [5.923, 6.235, 5.398], [10.247, 4.506, 8.708], [1.723, 9.815, 7.1], [6.281, 4.722, 5.969], [6.855, 5.044, 7.458], [4.933, 3.802, 6.041], [8.547, 2.899, 7.377], [9.44, 5.187, 6.304], [0.447, 2.175, 7.97], [0.943, 2.064, 6.401], [4.836, 10.209, 6.998], [1.846, 1.325, 11.49], [8.404, 3.104, 11.055], [1.179, 2.407, 16.222], [1.096, 9.598, 17.145], [0.902, 6.819, 22.429], [0.897, 9.261, 22.49], [9.652, 2.873, 22.067], [2.648, 6.868, 20.47], [4.397, 6.818, 22.427], [2.649, 1.621, 20.486], [2.648, 8.114, 22.059], [4.599, 4.64, 16.914], [9.952, 1.99, 14.275], [9.648, 9.593, 20.677], [6.276, 5.872, 16.726], [6.151, 2.873, 22.068], [4.474, 0.478, 18.847], [6.028, 1.925, 18.342], [9.689, 8.76, 16.923], [2.695, 7.033, 18.325], [6.145, 6.872, 20.469], [9.506, 3.381, 16.901], [0.901, 5.455, 20.952], [2.649, 4.339, 20.67], [7.9, 9.261, 22.492], [0.899, 4.017, 22.486], [7.964, 0.499, 18.831], [9.649, 8.117, 22.06], [7.884, 5.748, 18.804], [4.428, 8.255, 18.514], [7.897, 8.299, 18.65], [2.773, 0.502, 17.055], [3.492, 3.326, 15.317], [9.678, 7.19, 18.357], [4.399, 10.707, 20.968], [0.796, 0.471, 18.746], [9.652, 6.869, 20.473], [0.688, 4.551, 17.027], [7.9, 10.709, 20.97], [6.15, 4.343, 20.673], [7.9, 1.575, 22.445], [2.65, 2.87, 22.068], [0.899, 10.707, 20.969], [9.653, 4.339, 20.668], [7.902, 5.455, 20.949], [0.902, 1.574, 22.445], [4.397, 9.259, 22.488], [9.566, 2.011, 18.451], [4.4, 1.573, 22.444], [1.285, 4.975, 15.016], [4.554, 5.717, 18.729], [9.591, 5.864, 16.83], [7.816, 3.046, 18.693], [6.15, 9.597, 20.68], [7.903, 4.018, 22.483], [6.15, 1.625, 20.486], [6.148, 8.115, 22.059], [2.697, 8.426, 16.754], [7.882, 9.753, 17.237], [6.169, 3.351, 16.86], [4.399, 5.455, 20.951], [2.648, 9.594, 20.677], [4.123, 3.008, 18.186], [9.65, 1.62, 20.487], [0.992, 8.189, 18.633], [7.897, 6.82, 22.423], [9.387, 0.862, 16.697], [2.489, 1.888, 18.465], [0.811, 5.738, 18.774], [6.182, 0.565, 16.908], [4.398, 4.016, 22.484], [7.855, 4.487, 17.179], [4.483, 9.754, 17.064], [6.182, 7.172, 18.321], [2.647, 1.408, 15.25], [0.894, 3.112, 18.636], [5.758, 6.39, 13.68], [9.25, 3.457, 12.387], [8.422, 2.529, 13.663], [4.247, 5.767, 14.933], [2.656, 5.388, 17.083], [6.242, 8.594, 16.745], [7.797, 3.522, 14.768], [2.881, 4.734, 14.543], [4.017, 10.483, 14.911]]}, "run_times": ["melt and quench of 2 cells with the learned potential PET-MAD, 64 runs (155 atoms): 1,816 to 5,618 s each on 4 vCPUs (AMD EPYC, Intel Xeon).", "r²SCAN relaxation, 128 runs (155 atoms): 90 to 798 s each on 16 vCPUs (AMD EPYC, Intel Xeon).", "HSE06 single point, 4 runs (155 atoms): 434 to 780 s each on 16 vCPUs (AMD EPYC)."]}